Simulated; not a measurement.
{"series": "On the fivefold site of the (01-12) face of a trifluoride of corner-sharing octahedra, GeCl₄ hands one Cl to a metal atom, and leaves with one of the surface's halogen atoms", "what_changes": "the compound", "about": "These values are gathered from the members' own records, and the series may have further members that aren't given here. A pair of members is compared in the methods that have both. The methods disagree on it if two put it in opposite orders, each by more than any stated margin, and it's otherwise too close to tell if one is within that margin. Signs are counted likewise. A percentage is null where the mean size is within the margin. Agreement between methods doesn't show that they're right.", "quantities": [{"quantity": "the barrier from the lowest earlier minimum on the surface to the saddle, in eV", "methods_and_checks": ["A model of a step in thermal atomic layer etching. Materials and reagents are varied systematically, so this pair needn't be a known or workable etch. A star marks what is bound to the surface. Each gas is the one written molecule, though some would condense or form dimers, as those of Al and Ga do strongly. Plane-wave PAW DFT on slabs in the DFT code, with no zero-point terms. A learned potential proposed the structures, r²SCAN+rVV10 converged them, and any other method is a single point on those. This sort missed our check against the temperatures at which chlorosilanes begin to exchange Cl for F on fluoride powders, which tests only an order. Over 14 cases, the path's highest point over the free reagent in r²SCAN+rVV10 put 16 of 22 like pairs (73%) in the measured order, where the mark was 75% and chance gives 50%. No other reagent or sort of surface was tested. Si(CH₃)₄, which doesn't react, lay above SiCl₄ on 5 of the 5 fluorides that have both values, where the mark was 5 of 6. No single step's measured barrier was found. RPBE has no dispersion term, so can put a state that dispersion binds, as it does a large adsorbed molecule, far too high. The methods' agreement is therefore also counted without it. A search with twice the effort and another seed led DFT to a highest saddle or a product over 0.1 eV lower in 8 of 28 repeated cases (by up to 1.19 eV), and to another sort of outcome in 3. On bare oxides alone, it found a lower one in 4 of 7. "], "members": [{"member": "AlF₃", "note": "F* + GeCl₄ → Cl* + GeFCl₃. Ge goes to a terminal F that isn't bonded to that Al atom. In r²SCAN+rVV10 this path's own products lie 0.7 eV above the saddle. In r²SCAN+rVV10 another proposed path, which wasn't followed, has a saddle 0.4 eV lower. Once the gas had left, the ligand moved to another atom. Its own record lists a doubt.", "r²SCAN+rVV10": 0.47, "HSE06-D3(BJ)": 0.5, "rev-vdW-DF2": 0.48, "RPBE": 0.59, "ωB97M-V": 0.51}, {"member": "GaF₃", "note": "F* + GeCl₄ → Cl* + GeFCl₃. Ge goes to a terminal F that isn't bonded to that Ga atom. In r²SCAN+rVV10 this path's own products lie 0.5 eV above the saddle. Once the gas had left, the ligand moved to another atom.", "r²SCAN+rVV10": 0.17, "HSE06-D3(BJ)": 0.3, "rev-vdW-DF2": 0.28, "RPBE": 0.69, "ωB97M-V": 0.21}], "agreement": {"margin": 0.03, "all methods but RPBE": {"on_each_member's_sign": {"agree": 2, "disagree": 0}, "on_each_pair's_order": {"agree": 1, "disagree": 0}}, "all methods": {"on_each_member's_sign": {"agree": 2, "disagree": 0}, "on_each_pair's_order": {"agree": 0, "disagree": 1}}, "HSE06-D3(BJ) against r²SCAN+rVV10": {"on_each_member's_sign": {"agree": 2, "disagree": 0}, "on_each_pair's_order": {"agree": 1, "disagree": 0}, "mean_difference": 0.08, "mean_absolute_difference_as_percent_of_the_mean_size": 25.0, "mean_absolute_difference_in_changes_between_members_as_percent_of_their_mean_size": 33.3}, "rev-vdW-DF2 against r²SCAN+rVV10": {"on_each_member's_sign": {"agree": 2, "disagree": 0}, "on_each_pair's_order": {"agree": 1, "disagree": 0}, "mean_difference": 0.06, "mean_absolute_difference_as_percent_of_the_mean_size": 18.8, "mean_absolute_difference_in_changes_between_members_as_percent_of_their_mean_size": 33.3}, "ωB97M-V against r²SCAN+rVV10": {"on_each_member's_sign": {"agree": 2, "disagree": 0}, "on_each_pair's_order": {"agree": 1, "disagree": 0}, "mean_difference": 0.04, "mean_absolute_difference_as_percent_of_the_mean_size": 12.5, "mean_absolute_difference_in_changes_between_members_as_percent_of_their_mean_size": 0.0}, "RPBE against r²SCAN+rVV10": {"on_each_member's_sign": {"agree": 2, "disagree": 0}, "on_each_pair's_order": {"agree": 0, "disagree": 1}, "mean_difference": 0.32, "mean_absolute_difference_as_percent_of_the_mean_size": 100.0, "mean_absolute_difference_in_changes_between_members_as_percent_of_their_mean_size": 133.3}}}, {"quantity": "the largest rise on the whole way from the reactants to the products, any desorption included, in eV", "methods_and_checks": ["A model of a step in thermal atomic layer etching. Materials and reagents are varied systematically, so this pair needn't be a known or workable etch. A star marks what is bound to the surface. Each gas is the one written molecule, though some would condense or form dimers, as those of Al and Ga do strongly. Plane-wave PAW DFT on slabs in the DFT code, with no zero-point terms. A learned potential proposed the structures, r²SCAN+rVV10 converged them, and any other method is a single point on those. This sort missed our check against the temperatures at which chlorosilanes begin to exchange Cl for F on fluoride powders, which tests only an order. Over 14 cases, the path's highest point over the free reagent in r²SCAN+rVV10 put 16 of 22 like pairs (73%) in the measured order, where the mark was 75% and chance gives 50%. No other reagent or sort of surface was tested. Si(CH₃)₄, which doesn't react, lay above SiCl₄ on 5 of the 5 fluorides that have both values, where the mark was 5 of 6. No single step's measured barrier was found. RPBE has no dispersion term, so can put a state that dispersion binds, as it does a large adsorbed molecule, far too high. The methods' agreement is therefore also counted without it. A search with twice the effort and another seed led DFT to a highest saddle or a product over 0.1 eV lower in 8 of 28 repeated cases (by up to 1.19 eV), and to another sort of outcome in 3. On bare oxides alone, it found a lower one in 4 of 7. "], "members": [{"member": "AlF₃", "note": "F* + GeCl₄ → Cl* + GeFCl₃. Ge goes to a terminal F that isn't bonded to that Al atom. In r²SCAN+rVV10 this path's own products lie 0.7 eV above the saddle. In r²SCAN+rVV10 another proposed path, which wasn't followed, has a saddle 0.4 eV lower. Once the gas had left, the ligand moved to another atom. In r²SCAN+rVV10 it is the leaving molecule's desorption (with any later settling of the surface), after the exchange, from the most strongly bound state that a separate search found, into which no path was calculated. Along the path alone it's 1.16 eV. Its own record lists a doubt.", "r²SCAN+rVV10": 1.48, "HSE06-D3(BJ)": 1.38, "rev-vdW-DF2": 1.22, "RPBE": 0.93, "ωB97M-V": 1.46}, {"member": "GaF₃", "note": "F* + GeCl₄ → Cl* + GeFCl₃. Ge goes to a terminal F that isn't bonded to that Ga atom. In r²SCAN+rVV10 this path's own products lie 0.5 eV above the saddle. Once the gas had left, the ligand moved to another atom. In r²SCAN+rVV10 it is the leaving molecule's desorption (with any later settling of the surface), after the exchange, from the most strongly bound state that a separate search found, into which no path was calculated. Along the path alone it's 0.69 eV.", "r²SCAN+rVV10": 1.27, "HSE06-D3(BJ)": 1.13, "rev-vdW-DF2": 0.98, "RPBE": 1.11, "ωB97M-V": 1.24}], "agreement": {"margin": 0.03, "all methods but RPBE": {"on_each_member's_sign": {"agree": 2, "disagree": 0}, "on_each_pair's_order": {"agree": 1, "disagree": 0}}, "all methods": {"on_each_member's_sign": {"agree": 2, "disagree": 0}, "on_each_pair's_order": {"agree": 0, "disagree": 1}}, "HSE06-D3(BJ) against r²SCAN+rVV10": {"on_each_member's_sign": {"agree": 2, "disagree": 0}, "on_each_pair's_order": {"agree": 1, "disagree": 0}, "mean_difference": -0.12, "mean_absolute_difference_as_percent_of_the_mean_size": 8.7, "mean_absolute_difference_in_changes_between_members_as_percent_of_their_mean_size": 19.0}, "rev-vdW-DF2 against r²SCAN+rVV10": {"on_each_member's_sign": {"agree": 2, "disagree": 0}, "on_each_pair's_order": {"agree": 1, "disagree": 0}, "mean_difference": -0.275, "mean_absolute_difference_as_percent_of_the_mean_size": 20.0, "mean_absolute_difference_in_changes_between_members_as_percent_of_their_mean_size": 14.3}, "ωB97M-V against r²SCAN+rVV10": {"on_each_member's_sign": {"agree": 2, "disagree": 0}, "on_each_pair's_order": {"agree": 1, "disagree": 0}, "mean_difference": -0.025, "mean_absolute_difference_as_percent_of_the_mean_size": 1.8, "mean_absolute_difference_in_changes_between_members_as_percent_of_their_mean_size": 4.8}, "RPBE against r²SCAN+rVV10": {"on_each_member's_sign": {"agree": 2, "disagree": 0}, "on_each_pair's_order": {"agree": 0, "disagree": 1}, "mean_difference": -0.355, "mean_absolute_difference_as_percent_of_the_mean_size": 25.8, "mean_absolute_difference_in_changes_between_members_as_percent_of_their_mean_size": 185.7}}}, {"quantity": "the saddle's energy from the gas, in eV", "methods_and_checks": ["A model of a step in thermal atomic layer etching. Materials and reagents are varied systematically, so this pair needn't be a known or workable etch. A star marks what is bound to the surface. Each gas is the one written molecule, though some would condense or form dimers, as those of Al and Ga do strongly. Plane-wave PAW DFT on slabs in the DFT code, with no zero-point terms. A learned potential proposed the structures, r²SCAN+rVV10 converged them, and any other method is a single point on those. This sort missed our check against the temperatures at which chlorosilanes begin to exchange Cl for F on fluoride powders, which tests only an order. Over 14 cases, the path's highest point over the free reagent in r²SCAN+rVV10 put 16 of 22 like pairs (73%) in the measured order, where the mark was 75% and chance gives 50%. No other reagent or sort of surface was tested. Si(CH₃)₄, which doesn't react, lay above SiCl₄ on 5 of the 5 fluorides that have both values, where the mark was 5 of 6. No single step's measured barrier was found. RPBE has no dispersion term, so can put a state that dispersion binds, as it does a large adsorbed molecule, far too high. The methods' agreement is therefore also counted without it. A search with twice the effort and another seed led DFT to a highest saddle or a product over 0.1 eV lower in 8 of 28 repeated cases (by up to 1.19 eV), and to another sort of outcome in 3. On bare oxides alone, it found a lower one in 4 of 7. "], "members": [{"member": "AlF₃", "note": "F* + GeCl₄ → Cl* + GeFCl₃. Ge goes to a terminal F that isn't bonded to that Al atom. In r²SCAN+rVV10 this path's own products lie 0.7 eV above the saddle. In r²SCAN+rVV10 another proposed path, which wasn't followed, has a saddle 0.4 eV lower. Once the gas had left, the ligand moved to another atom. Its own record lists a doubt.", "r²SCAN+rVV10": -0.26, "HSE06-D3(BJ)": -0.16, "rev-vdW-DF2": -0.06, "RPBE": 0.93, "ωB97M-V": -0.2}, {"member": "GaF₃", "note": "F* + GeCl₄ → Cl* + GeFCl₃. Ge goes to a terminal F that isn't bonded to that Ga atom. In r²SCAN+rVV10 this path's own products lie 0.5 eV above the saddle. Once the gas had left, the ligand moved to another atom.", "r²SCAN+rVV10": -0.64, "HSE06-D3(BJ)": -0.38, "rev-vdW-DF2": -0.31, "RPBE": 1.11, "ωB97M-V": -0.54}], "agreement": {"margin": 0.03, "all methods but RPBE": {"on_each_member's_sign": {"agree": 2, "disagree": 0}, "on_each_pair's_order": {"agree": 1, "disagree": 0}}, "all methods": {"on_each_member's_sign": {"agree": 0, "disagree": 2}, "on_each_pair's_order": {"agree": 0, "disagree": 1}}, "HSE06-D3(BJ) against r²SCAN+rVV10": {"on_each_member's_sign": {"agree": 2, "disagree": 0}, "on_each_pair's_order": {"agree": 1, "disagree": 0}, "mean_difference": 0.18, "mean_absolute_difference_as_percent_of_the_mean_size": 40.0, "mean_absolute_difference_in_changes_between_members_as_percent_of_their_mean_size": 42.1}, "rev-vdW-DF2 against r²SCAN+rVV10": {"on_each_member's_sign": {"agree": 2, "disagree": 0}, "on_each_pair's_order": {"agree": 1, "disagree": 0}, "mean_difference": 0.265, "mean_absolute_difference_as_percent_of_the_mean_size": 58.9, "mean_absolute_difference_in_changes_between_members_as_percent_of_their_mean_size": 34.2}, "ωB97M-V against r²SCAN+rVV10": {"on_each_member's_sign": {"agree": 2, "disagree": 0}, "on_each_pair's_order": {"agree": 1, "disagree": 0}, "mean_difference": 0.08, "mean_absolute_difference_as_percent_of_the_mean_size": 17.8, "mean_absolute_difference_in_changes_between_members_as_percent_of_their_mean_size": 10.5}, "RPBE against r²SCAN+rVV10": {"on_each_member's_sign": {"agree": 0, "disagree": 2}, "on_each_pair's_order": {"agree": 0, "disagree": 1}, "mean_difference": 1.47, "mean_absolute_difference_as_percent_of_the_mean_size": 326.7, "mean_absolute_difference_in_changes_between_members_as_percent_of_their_mean_size": 147.4}}}, {"quantity": "the adsorption energy, in eV", "methods_and_checks": ["A model of a step in thermal atomic layer etching. Materials and reagents are varied systematically, so this pair needn't be a known or workable etch. A star marks what is bound to the surface. Each gas is the one written molecule, though some would condense or form dimers, as those of Al and Ga do strongly. Plane-wave PAW DFT on slabs in the DFT code, with no zero-point terms. A learned potential proposed the structures, r²SCAN+rVV10 converged them, and any other method is a single point on those. This sort missed our check against the temperatures at which chlorosilanes begin to exchange Cl for F on fluoride powders, which tests only an order. Over 14 cases, the path's highest point over the free reagent in r²SCAN+rVV10 put 16 of 22 like pairs (73%) in the measured order, where the mark was 75% and chance gives 50%. No other reagent or sort of surface was tested. Si(CH₃)₄, which doesn't react, lay above SiCl₄ on 5 of the 5 fluorides that have both values, where the mark was 5 of 6. No single step's measured barrier was found. RPBE has no dispersion term, so can put a state that dispersion binds, as it does a large adsorbed molecule, far too high. The methods' agreement is therefore also counted without it. A search with twice the effort and another seed led DFT to a highest saddle or a product over 0.1 eV lower in 8 of 28 repeated cases (by up to 1.19 eV), and to another sort of outcome in 3. On bare oxides alone, it found a lower one in 4 of 7. "], "members": [{"member": "AlF₃", "note": "F* + GeCl₄ → Cl* + GeFCl₃. Once the gas had left, the ligand moved to another atom. Its own record lists a doubt.", "r²SCAN+rVV10": -0.73, "HSE06-D3(BJ)": -0.66, "rev-vdW-DF2": -0.54, "RPBE": 0.33, "ωB97M-V": -0.71}, {"member": "GaF₃", "note": "F* + GeCl₄ → Cl* + GeFCl₃. Once the gas had left, the ligand moved to another atom.", "r²SCAN+rVV10": -0.81, "HSE06-D3(BJ)": -0.68, "rev-vdW-DF2": -0.59, "RPBE": 0.42, "ωB97M-V": -0.75}], "agreement": {"margin": 0.03, "all methods but RPBE": {"on_each_member's_sign": {"agree": 2, "disagree": 0}, "on_each_pair's_order": {"agree": 0, "disagree": 0, "too_close_to_tell": 1}}, "all methods": {"on_each_member's_sign": {"agree": 0, "disagree": 2}, "on_each_pair's_order": {"agree": 0, "disagree": 1}}, "HSE06-D3(BJ) against r²SCAN+rVV10": {"on_each_member's_sign": {"agree": 2, "disagree": 0}, "on_each_pair's_order": {"agree": 0, "disagree": 0, "too_close_to_tell": 1}, "mean_difference": 0.1, "mean_absolute_difference_as_percent_of_the_mean_size": 13.0, "mean_absolute_difference_in_changes_between_members_as_percent_of_their_mean_size": 75.0}, "rev-vdW-DF2 against r²SCAN+rVV10": {"on_each_member's_sign": {"agree": 2, "disagree": 0}, "on_each_pair's_order": {"agree": 1, "disagree": 0}, "mean_difference": 0.205, "mean_absolute_difference_as_percent_of_the_mean_size": 26.6, "mean_absolute_difference_in_changes_between_members_as_percent_of_their_mean_size": 37.5}, "ωB97M-V against r²SCAN+rVV10": {"on_each_member's_sign": {"agree": 2, "disagree": 0}, "on_each_pair's_order": {"agree": 1, "disagree": 0}, "mean_difference": 0.04, "mean_absolute_difference_as_percent_of_the_mean_size": 5.2, "mean_absolute_difference_in_changes_between_members_as_percent_of_their_mean_size": 50.0}, "RPBE against r²SCAN+rVV10": {"on_each_member's_sign": {"agree": 0, "disagree": 2}, "on_each_pair's_order": {"agree": 0, "disagree": 1}, "mean_difference": 1.15, "mean_absolute_difference_as_percent_of_the_mean_size": 148.7, "mean_absolute_difference_in_changes_between_members_as_percent_of_their_mean_size": 212.5}}}, {"quantity": "the reaction energy, in eV", "methods_and_checks": ["A model of a step in thermal atomic layer etching. Materials and reagents are varied systematically, so this pair needn't be a known or workable etch. A star marks what is bound to the surface. Each gas is the one written molecule, though some would condense or form dimers, as those of Al and Ga do strongly. Plane-wave PAW DFT on slabs in the DFT code, with no zero-point terms. A learned potential proposed the structures, r²SCAN+rVV10 converged them, and any other method is a single point on those. This sort missed our check against the temperatures at which chlorosilanes begin to exchange Cl for F on fluoride powders, which tests only an order. Over 14 cases, the path's highest point over the free reagent in r²SCAN+rVV10 put 16 of 22 like pairs (73%) in the measured order, where the mark was 75% and chance gives 50%. No other reagent or sort of surface was tested. Si(CH₃)₄, which doesn't react, lay above SiCl₄ on 5 of the 5 fluorides that have both values, where the mark was 5 of 6. No single step's measured barrier was found. RPBE has no dispersion term, so can put a state that dispersion binds, as it does a large adsorbed molecule, far too high. The methods' agreement is therefore also counted without it. A search with twice the effort and another seed led DFT to a highest saddle or a product over 0.1 eV lower in 8 of 28 repeated cases (by up to 1.19 eV), and to another sort of outcome in 3. On bare oxides alone, it found a lower one in 4 of 7. "], "members": [{"member": "AlF₃", "note": "F* + GeCl₄ → Cl* + GeFCl₃. Once the gas had left, the ligand moved to another atom. A first search with the ligand held on the reacting atom put it 0.6 eV higher in r²SCAN+rVV10. Its own record lists a doubt.", "r²SCAN+rVV10": 0.43, "HSE06-D3(BJ)": 0.42, "rev-vdW-DF2": 0.46, "RPBE": 0.51, "ωB97M-V": 0.41}, {"member": "GaF₃", "note": "F* + GeCl₄ → Cl* + GeFCl₃. Once the gas had left, the ligand moved to another atom. A first search with the ligand held on the reacting atom put it 0.2 eV higher in r²SCAN+rVV10.", "r²SCAN+rVV10": -0.14, "HSE06-D3(BJ)": -0.14, "rev-vdW-DF2": -0.12, "RPBE": -0.03, "ωB97M-V": -0.16}], "agreement": {"margin": 0.03, "all methods but RPBE": {"on_each_member's_sign": {"agree": 2, "disagree": 0}, "on_each_pair's_order": {"agree": 1, "disagree": 0}}, "all methods": {"on_each_member's_sign": {"agree": 1, "disagree": 0, "too_close_to_tell": 1}, "on_each_pair's_order": {"agree": 1, "disagree": 0}}, "HSE06-D3(BJ) against r²SCAN+rVV10": {"on_each_member's_sign": {"agree": 2, "disagree": 0}, "on_each_pair's_order": {"agree": 1, "disagree": 0}, "mean_difference": -0.005, "mean_absolute_difference_as_percent_of_the_mean_size": 1.8, "mean_absolute_difference_in_changes_between_members_as_percent_of_their_mean_size": 1.8}, "rev-vdW-DF2 against r²SCAN+rVV10": {"on_each_member's_sign": {"agree": 2, "disagree": 0}, "on_each_pair's_order": {"agree": 1, "disagree": 0}, "mean_difference": 0.025, "mean_absolute_difference_as_percent_of_the_mean_size": 8.8, "mean_absolute_difference_in_changes_between_members_as_percent_of_their_mean_size": 1.8}, "ωB97M-V against r²SCAN+rVV10": {"on_each_member's_sign": {"agree": 2, "disagree": 0}, "on_each_pair's_order": {"agree": 1, "disagree": 0}, "mean_difference": -0.02, "mean_absolute_difference_as_percent_of_the_mean_size": 7.0, "mean_absolute_difference_in_changes_between_members_as_percent_of_their_mean_size": 0.0}, "RPBE against r²SCAN+rVV10": {"on_each_member's_sign": {"agree": 1, "disagree": 0, "too_close_to_tell": 1}, "on_each_pair's_order": {"agree": 1, "disagree": 0}, "mean_difference": 0.095, "mean_absolute_difference_as_percent_of_the_mean_size": 33.3, "mean_absolute_difference_in_changes_between_members_as_percent_of_their_mean_size": 5.3}}}]}